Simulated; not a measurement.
{"formula": "Cu3Ag", "space_group": "R-3m", "property": "plasma frequency and Fermi velocity", "method": {"name": "r²SCAN", "program": "The DFT code and BoltzTraP2 26.3.1", "known_error": "In our tests on 28 metals, its plasma frequencies missed the measured ones by 13% in the median and were mostly too high, most of all in the magnets Fe and FeSn, at 1.7 and 2.6 times the measured."}, "notes": ["BoltzTraP2 interpolated the bands from 564 irreducible k-points. The sums over the Fermi surface are at 300 K, without spin–orbit coupling. The plasma frequency is Drude's, unscreened. All electrons are taken to have one mean free path λ, which isn't calculated. Correlations that make electrons heavier are left out."], "caution": "The crystal's structure or ground state is in some doubt; see the notes after the results.", "values": {"plasma_frequency_eV": 8.64, "rms_fermi_velocity_1e5_m_per_s": 11.6, "resistivity_times_mean_free_path_1e-16_ohm_m2": 7.76, "lowest_plasma_frequency_eV": 8.02, "highest_plasma_frequency_eV": 8.93, "resistivity_times_mean_free_path_along_best_axis_1e-16_ohm_m2": 7.12, "resistivity_times_mean_free_path_along_worst_axis_1e-16_ohm_m2": 9.45}, "structure": {"cell": {"a": 2.669, "c": 50.88}, "sites": [["Cu", "3a", 0, 0, 0], ["Cu", "3b", 0, 0, 0.5], ["Cu", "6c", 0, 0, 0.1277], ["Cu", "6c", 0, 0, 0.2445], ["Ag", "6c", 0, 0, 0.3777]], "relaxed_in": "r²SCAN", "starting_structure": "a calculated one from the Open Quantum Materials Database"}, "ground_state": {"method": "r²SCAN", "program": "dft", "energy_above_hull_meV_per_atom": 116, "magnetic_order": "none"}, "notes_on_the_results": {"notes": ["The plasma frequency is 8.93 eV in the ab plane and 8.02 along c, with a root mean square of 8.64. On their own k-mesh, these sums have 0.28 states per eV and atom at the Fermi level.", "The resistivity times λ is 7.12 × 10⁻¹⁶ Ω m² in the ab plane and 9.45 along c, with a harmonic mean of 7.76.", "The remaining notes are on the crystal's structure and ground state.", "Another structure of this formula, one from OQMD in space group P4/nmm, lies 58 meV per atom below the crystal."]}, "run_times": {"this_property": ["r²SCAN single point with band energies (8 atoms, 512 k-points, bands at 80 k-points): 30 s on 4 vCPUs (Intel Xeon).", "r²SCAN single point with band energies, 4 runs (8 atoms, 512 k-points): from 11 s (bands at 256 k-points) to 19 s (bands at 564 k-points) on 16 vCPUs (Intel Xeon), summing to 58 s.", "BoltzTraP2, band interpolation and Boltzmann transport, 3 runs (8 atoms, 8 bands): from 14 s (80 irreducible k-points) to 15 s (256 irreducible k-points) on 4 vCPUs (Intel Xeon), summing to 43 s.", "Together these used 20 vCPU-minutes."]}}